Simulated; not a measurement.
{"formula": "Sr3Ga3TaSi2O14", "space_group": "P321", "property": "the electronic and static permittivities, Born charges and optical vibrations at Γ", "method": {"name": "a repeat of the dielectric response, starting from the crystal as relaxed in r²SCAN", "program": "VASP 6.6.1", "run_in": "r²SCAN", "the_first_calculation_was_run_in": "r²SCAN", "as_run": ["VASP calculated the response to a field from finite fields, and the vibrations at Γ from displacements in r²SCAN, for the crystal as our DFT code relaxed it."], "by_quantity": ["birefringence: r²SCAN, of the electrons alone, at long wavelengths; in size", "refractive index: r²SCAN, of the electrons alone, at long wavelengths"], "the_first_calculation_in_general": "Perturbation theory gives the electronic permittivity and, except in most magnets, the Born charges. Where it can't take the ground state's functional, another stands in. Harmonic vibrations give the ions' part. Against measurements, r²SCAN's electronic permittivity was typically 5% off (HSE06's 2%), at worst 31% high or 66% low, and the top frequency 3%. Across 120 crystals, r²SCAN's static permittivity was typically 4% off below 20, and 21% above. Our DFT code gives the electrons' response and force constants. A repeat uses VASP. Our own scripts take slopes where runs give only forces or Berry phases, impose symmetry and sum rules, find the modes, and apply Gonze and Lee's formulas.", "caveats": ["VASP's response to a field is on a fixed k-mesh, and unlike our DFT code's has no test of its own error."]}, "notes": ["VASP calculated the response to a field from finite fields, and the vibrations at Γ from displacements in r²SCAN, for the crystal as our DFT code relaxed it.", "VASP's response to a field is on a fixed k-mesh, and unlike our DFT code's has no test of its own error. We set its finite fields up to 2.5 times as strong as those from which VASP warns of tunnelling."], "values": {"electronic_permittivity": 3.22, "static_permittivity": 13.8, "refractive_index": 1.794, "birefringence": 0.058, "lowest_optical_vibration_at_Γ_in_cm⁻¹": 60, "highest_vibration_at_Γ_without_the_longitudinal_shift_in_cm⁻¹": 998, "highest_vibration_at_Γ_with_the_longitudinal_shift_in_cm⁻¹": 1033}, "structure": {"cell": {"a": 8.306, "c": 5.079}, "sites": [["Sr", "3e", 0.4282, 0, 0], ["Ga", "3f", 0.7457, 0, 0.5], ["Ta", "1a", 0, 0, 0], ["Si", "2d", "1/3", "2/3", 0.5357], ["O", "2d", "1/3", "2/3", 0.2214], ["O", "6g", 0.0949, 0.2218, 0.2311], ["O", "6g", 0.167, 0.6927, 0.6692]], "relaxed_in": "r²SCAN", "starting_structure": "a measured one from the Crystallography Open Database"}, "notes_on_the_results": {"notes": ["Electronic permittivity ε∞, with the ions held: 3.15 in the plane of a and b and 3.36 along c, with a mean of 3.22. Well below the gap and above the vibrations, the mean gives a refractive index of 1.794, and the birefringence is 0.058, with the higher index for a field along c.", "Born charges in e, as means over directions, with their range over an element's sites: Sr +2.52, Ga +2.97, Ta +5.91, Si +3.10, O −2.20 to −1.82.", "Static permittivity, with the ions free and the cell held: 11.5 in the plane of a and b and 18.5 along c, with a mean of 13.8. Of the 10.6 that the ions add to the mean, 2.35 comes from the vibration at 60 cm⁻¹ (kinetic energy 71% O and 20% Sr) and 2.10 from that at 182 cm⁻¹ (56% O, 24% Ga and 14% Sr). The polar vibrations' mean frequency, weighted by what each adds and taken over inverse squares, is 104 cm⁻¹.", "Optical vibrations at Γ, without the longitudinal shift, run from 60 to 998 cm⁻¹, and number 66. The lowest one's kinetic energy is 71% O and 20% Sr, and the highest one's 57% O and 42% Si. With the field that a long polar wave brings, the highest frequency in any direction is 1033 cm⁻¹."]}, "run_times": {"this_calculation": ["VASP, r²SCAN finite-field permittivity and Born charges with their ground state (23 atoms, 36 k-points): 51 min on 16 vCPUs (AMD EPYC).", "VASP, r²SCAN forces in one displaced cell for Γ phonons, 26 runs (23 atoms, 36 k-points): 2.8 to 7.5 min each on 16 vCPUs, summing to 2.1 h.", "Together these used 47 vCPU-hours."]}}